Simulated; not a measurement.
{"formula": "C14H8ClCrHgNO3", "space_group": "P2_1", "property": "electric field gradients and quadrupole couplings", "method": {"name": "r²SCAN+rVV10", "program": "dft", "known_error": "These runs use's own PAW data, which differ from the ground state's."}, "notes": ["The gradients are for atoms at rest. Vzz is the tensor's principal value of largest size. A coupling is the size of eQVzz/h, for the isotope's tabulated quadrupole moment Q (Stone, IAEA, INDC(NDS)-0833, 2021). A site's number counts its element's sites in the structure's order.", "Spin–orbit coupling is left out, which can move the gradients at and beside Hg. In our tests it moved some heavy elements' by next to nothing, and Bi's in Bi₂Se₃ by over half.", "We haven't compared a gradient at Hg with measurement, so the known error doesn't cover it.", "Our tests had no ²H, and no ¹⁴N in a molecule. Where water or a CH₃, NH₃ or NH₄ group turns, a measured coupling is an average, and can be far smaller.", "The remaining notes are on the crystal's structure and ground state.", "In a crystal of molecules, the gap in r²SCAN+rVV10 was typically 35 to 45% narrower than by G₀W₀ in our tests."], "values": {"sites": {"N": {"Vzz_1e21_V_per_m2": -8.68, "asymmetry": 0.24, "isotope": "14N", "quadrupole_coupling_size_MHz": 4.29, "highest_NQR_line_MHz": 3.47}, "H1": {"Vzz_1e21_V_per_m2": 2.74, "asymmetry": 0.05, "isotope": "2H", "quadrupole_coupling_size_MHz": 0.189, "highest_NQR_line_MHz": 0.144}, "H2": {"Vzz_1e21_V_per_m2": 2.65, "asymmetry": 0.08, "isotope": "2H", "quadrupole_coupling_size_MHz": 0.183, "highest_NQR_line_MHz": 0.141}, "H3": {"Vzz_1e21_V_per_m2": 2.8, "asymmetry": 0.08, "isotope": "2H", "quadrupole_coupling_size_MHz": 0.194, "highest_NQR_line_MHz": 0.149}, "H4": {"Vzz_1e21_V_per_m2": 2.67, "asymmetry": 0.06, "isotope": "2H", "quadrupole_coupling_size_MHz": 0.184, "highest_NQR_line_MHz": 0.141}, "H5": {"Vzz_1e21_V_per_m2": 2.76, "asymmetry": 0.06, "isotope": "2H", "quadrupole_coupling_size_MHz": 0.191, "highest_NQR_line_MHz": 0.146}, "H6": {"Vzz_1e21_V_per_m2": 2.75, "asymmetry": 0.04, "isotope": "2H", "quadrupole_coupling_size_MHz": 0.19, "highest_NQR_line_MHz": 0.144}, "H7": {"Vzz_1e21_V_per_m2": 2.79, "asymmetry": 0.07, "isotope": "2H", "quadrupole_coupling_size_MHz": 0.193, "highest_NQR_line_MHz": 0.148}, "H8": {"Vzz_1e21_V_per_m2": 2.69, "asymmetry": 0.06, "isotope": "2H", "quadrupole_coupling_size_MHz": 0.186, "highest_NQR_line_MHz": 0.143}, "Cr": {"Vzz_1e21_V_per_m2": 3.54, "asymmetry": 0.05, "isotope": "53Cr", "quadrupole_coupling_size_MHz": 12.8, "highest_NQR_line_MHz": 6.42}, "Hg": {"Vzz_1e21_V_per_m2": -71.2, "asymmetry": 0.48, "Vzz_axis": "towards a neighbouring C", "isotope": "201Hg", "quadrupole_coupling_size_MHz": 667, "highest_NQR_line_MHz": 346}, "C1": {"Vzz_1e21_V_per_m2": 3.98, "asymmetry": 0.07}, "C2": {"Vzz_1e21_V_per_m2": 3.41, "asymmetry": 0.6}, "C3": {"Vzz_1e21_V_per_m2": 2.98, "asymmetry": 0.16}, "C4": {"Vzz_1e21_V_per_m2": -6.69, "asymmetry": 0.05}, "C5": {"Vzz_1e21_V_per_m2": 2.56, "asymmetry": 0.49}, "C6": {"Vzz_1e21_V_per_m2": 3.27, "asymmetry": 0.07}, "C7": {"Vzz_1e21_V_per_m2": 2.85, "asymmetry": 0.17}, "C8": {"Vzz_1e21_V_per_m2": 3.23, "asymmetry": 0.16}, "C9": {"Vzz_1e21_V_per_m2": 2.81, "asymmetry": 0.27}, "C10": {"Vzz_1e21_V_per_m2": 3.52, "asymmetry": 0.15}, "C11": {"Vzz_1e21_V_per_m2": -6.54, "asymmetry": 0.04}, "C12": {"Vzz_1e21_V_per_m2": -6.72, "asymmetry": 0.06}, "C13": {"Vzz_1e21_V_per_m2": 3.01, "asymmetry": 0.16}, "C14": {"Vzz_1e21_V_per_m2": 3.52, "asymmetry": 0.18}, "O1": {"Vzz_1e21_V_per_m2": 0.89, "asymmetry": 0.72, "isotope": "17O", "quadrupole_coupling_size_MHz": 0.55, "highest_NQR_line_MHz": 0.152}, "O2": {"Vzz_1e21_V_per_m2": -0.71, "asymmetry": 0.58, "isotope": "17O", "quadrupole_coupling_size_MHz": 0.441, "highest_NQR_line_MHz": 0.125}, "O3": {"Vzz_1e21_V_per_m2": 0.88, "asymmetry": 0.44, "isotope": "17O", "quadrupole_coupling_size_MHz": 0.544, "highest_NQR_line_MHz": 0.158}, "Cl": {"Vzz_1e21_V_per_m2": 19.0, "asymmetry": 0.1, "isotope": "35Cl", "quadrupole_coupling_size_MHz": 37.6, "highest_NQR_line_MHz": 18.8}}}, "structure": {"cell": {"a": 7.392, "b": 7.179, "c": 12.939, "beta": 98.91}, "sites": [["N", "2a", 0.0373, -0.0061, 0.2668], ["H", "2a", 0.0941, 0.3375, 0.0184], ["H", "2a", 0.2068, 0.3856, 0.7038], ["H", "2a", 0.2019, 0.9881, 0.0386], ["H", "2a", 0.2174, 0.892, 0.6608], ["H", "2a", 0.307, 0.2828, 0.8886], ["H", "2a", 0.2842, 0.7799, 0.8454], ["H", "2a", 0.4337, 0.1094, 0.0927], ["H", "2a", 0.4428, 0.8321, 0.5406], ["Cr", "2a", 0.3885, 0.4265, 0.2388], ["Hg", "2a", 0.1658, 0.1491, 0.4406], ["C", "2a", 0.0575, 0.3805, 0.9376], ["C", "2a", 0.1211, 0.4077, 0.7638], ["C", "2a", 0.1094, 0.9668, 0.0946], ["C", "2a", 0.1417, 0.4623, 0.2154], ["C", "2a", 0.1529, 0.0243, 0.1987], ["C", "2a", 0.1759, 0.35, 0.8661], ["C", "2a", 0.327, 0.1218, 0.2398], ["C", "2a", 0.341, 0.8138, 0.6879], ["C", "2a", 0.3644, 0.1861, 0.346], ["C", "2a", 0.3785, 0.7515, 0.7914], ["C", "2a", 0.3993, 0.5592, 0.121], ["C", "2a", 0.4324, 0.6409, 0.3137], ["C", "2a", 0.4581, 0.1539, 0.1733], ["C", "2a", 0.4706, 0.7798, 0.6199], ["O", "2a", 0.0163, 0.9734, 0.8043], ["O", "2a", 0.4039, 0.648, 0.046], ["O", "2a", 0.4697, 0.7745, 0.3628], ["Cl", "2a", 0.0583, 0.6073, 0.4531]], "relaxed_in": "r²SCAN+rVV10", "starting_structure": "a measured one from the Crystallography Open Database"}, "ground_state": {"method": "r²SCAN+rVV10", "program": "dft", "energy_above_hull_meV_per_atom": 365, "magnetic_order": "none"}, "notes_on_the_results": {"notes": ["The remaining notes are on the crystal's structure and ground state.", "Its volume ends 6% smaller than in the measured structure from which it began. The calculation leaves out thermal and zero-point expansion."]}, "run_times": {"this_property": ["r²SCAN+rVV10 single point with electric field gradients (58 atoms, 60 k-points): 2.0 min on 4 vCPUs (Intel Xeon)."]}}